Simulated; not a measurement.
{"formula": "ScTi2N2", "space_group": "Immm", "property": "vacancy", "of": {"defect": "Ti vacancy", "charge": 0}, "method": {"name": "r²SCAN supercell, relaxed in a fixed cell", "program": "dft", "known_error": "In 25 pure metals the vacancy's energy was 0.3 eV from the measured one on average and up to 1.1 eV off; no alloy or metallic compound was checked, and of magnetic compounds only two oxides, whose O vacancies were 0.3 and 0.9 eV too high."}, "notes": ["It is in a supercell of 75 atoms that repeats every 9.6 Å.", "In the compound the chemical potential of Ti is at most its element's, and wherever it is lower, the vacancy costs less by as much."], "structure": {"cell": {"a": 3.111, "b": 4.126, "c": 9.604}, "sites": [["Sc", "2a", 0, 0, 0], ["Ti", "4i", 0, 0, 0.3107], ["N", "4j", 0.5, 0, 0.1678]], "relaxed_in": "r²SCAN", "starting_structure": "a calculated one from the Alexandria database"}, "values": {"formation_energy_with_its_atom_put_in_its_element_eV": 3.5, "the_same_with_no_atom_moved_eV": 4.07, "element_as": "ω-Ti (space group P6/mmm, lower in r²SCAN than its usual form)", "change_of_net_moment_muB": 0.0}, "ground_state": {"method": "r²SCAN", "program": "dft", "energy_above_hull_meV_per_atom": 49, "magnetic_order": "none"}, "notes_on_the_results": {"notes": ["Relaxing moves the nearest atoms: 4 N by 0.09 Å outwards on average.", "A learned potential (PET-OMat) gave DFT its first guess, and found no other low minimum by pushing the atoms around this vacancy."]}, "run_times": {"this_property": ["The learned potential PET-OMat, relaxations of a supercell with a vacancy (74 atoms, 1 defect position): 26 s on 16 vCPUs (Intel Xeon).", "r²SCAN relaxation in a fixed cell, 2 runs (3×3×3 k-mesh, 4 steps): 57 s (75 atoms) and 78 s (74 atoms) on 16 vCPUs (Intel Xeon).", "r²SCAN single point, 3 runs (74 atoms): from 59 s (144 k-points) to 2.1 min (3×3×3 k-mesh, spin-polarised) on 16 vCPUs, summing to 4.8 min.", "r²SCAN single point (74 atoms, 3×3×3 k-mesh): 1.7 min on 4 vCPUs (Intel Xeon 6975P-C).", "r²SCAN single point (5 atoms, 2,160 k-points): 17 s on 16 vCPUs (AMD EPYC).", "r²SCAN single point (5 atoms, 405 k-points): 8 s on 4 vCPUs (Intel Xeon Platinum 8488C).", "Together these used 2.2 vCPU-hours.", "Its runs, timed or not, include those on the perfect crystal, but not any shared ones behind its element's energy."]}}